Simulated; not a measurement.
{"material": "amorphous Al₇₉La₁₄B₇ oxynitride with 10% N", "family": "silicate glasses and oxynitrides", "design": {"base": "Al", "second": "La", "second_percent": 14, "third": "B", "third_percent": 7, "fourth": null, "fourth_percent": 0, "nitrogen": 10}, "nominal_atomic_percent": {"Al": 32.53, "B": 2.88, "La": 5.76, "N": 5.88, "O": 52.94}, "method": "One cell of this glass, which learned potentials quenched from the melt and DFT then relaxed. One cell's values scatter about the glass's. Springs kept the hot anions from pairing. So fast a quench leaves more disorder than a real glass has, and the composition may really crystallise or unmix. VASP then calculated the cells in r²SCAN+rVV10 at one k-point, without spin. A learned potential proposes how the ions follow a strain or a field, and directions in which it slides are pinned. That can leave one cell's modulus a fifth too high. The moduli are Voigt's averages, an upper bound. Neighbours are counted within 1.32 times the cation's usual distance to its three nearest anions, and their means are over the cations. The mean bond length averages each kind of bond's median. The formation energy is from the elements' crystals and molecules, with no correction. The electrons' responses are plain r²SCAN's. The spectrum is of independent electrons on a finer mesh, with the empty bands raised by HSE06's shift. Tauc's line is fitted where α is 30,000 to 200,000 per cm, and no gap is given where it ends well below the cells' lowest transitions. The index is at 633 nm, from ε∞ in a finite field, with that spectrum's dispersion.", "check_against_measurements": {"summary": "Against measurements on dense films and bulk glasses of oxides and oxynitrides, this method's mean error, and its root-mean-square error in a change, were: density 1% low and 5% (45 cases); Young's modulus 18% low and 21% (29 cases); index 1% high and 3% (34 cases); dielectric constant κ 3% low and 37% (76 cases); Tauc gap 13% low and 23% (31 cases, and 1 with no value). Over amorphous materials of all sorts, they were 1% high and 2% for 50 bond lengths, and 1% high and 13% for 53 coordination numbers. No formation energy or thermal conductivity was compared.", "properties": {"density": {"bar": "met", "least_change_taken_as_resolved": "12%"}, "Young's modulus": {"bar": "missed, with an error in a change of 21% (23% among films), against a bar of 11% and 64% for predicting no change", "least_change_taken_as_resolved": "26%"}, "refractive index": {"bar": "missed, with an error in a change of 4.1% among films, against a bar of 3.5% and 19% for predicting no change", "least_change_taken_as_resolved": "7%"}, "dielectric constant κ": {"bar": "missed, with an error in a change of 37% (45% among films), against a bar of 15% and 90% for predicting no change", "least_change_taken_as_resolved": "45%"}, "Tauc gap": {"bar": "missed, with an error in a change of 23%, against a bar of 9% and 39% for predicting no change", "least_change_taken_as_resolved": "26%"}, "mean bond length": {"bar": "missed, with an error in a change of 2.7% among films, against a bar of 2% and 22% for predicting no change", "least_change_taken_as_resolved": "4%"}, "mean coordination number": {"bar": "missed, with an error in a change of 13% (15% among films), against a bar of 10% and 69% for predicting no change", "least_change_taken_as_resolved": "17%"}}}, "caution": "Some of these results are doubtful; see the notes after them.", "atoms_in_the_cell": {"Al": 33, "B": 3, "La": 6, "N": 6, "O": 54}, "density_g_per_cm3": 3.783, "youngs_modulus_gpa": 136.162, "mean_coordination": 4.714, "mean_bond_length_angstrom": 1.94, "formation_energy_ev_per_atom": -3.067, "static_dielectric_constant": 11.181, "refractive_index": 1.784, "tauc_gap_ev": 5.746, "bulk_modulus_gpa": 115.44, "shear_modulus_gpa": 52.233, "electronic_dielectric_constant": 3.125, "hse06_gap_between_levels_at_gamma_ev": 4.904, "failures": [], "structure_from_the_learned_potential": {"cubic_cell_side_angstrom": 10.59, "positions_angstrom": {"Al": [[1.145, 9.952, 6.877], [4.389, 2.74, 8.432], [7.482, 9.074, 0.863], [3.147, 0.786, 6.047], [9.767, 9.139, 9.234], [6.453, 4.012, 6.309], [0.096, 5.308, 3.148], [0.047, 8.762, 2.708], [8.491, 6.954, 2.342], [7.614, 4.2, 3.211], [1.818, 4.545, 8.802], [4.11, 10.042, 8.586], [4.596, 0.167, 3.658], [9.183, 2.85, 4.968], [5.439, 3.843, 1.097], [5.362, 6.502, 1.788], [10.157, 6.254, 7.934], [9.961, 0.424, 1.049], [3.091, 4.915, 1.924], [8.951, 0.687, 7.094], [3.681, 1.773, 0.988], [6.054, 0.768, 6.714], [2.454, 6.919, 7.214], [7.246, 1.315, 2.505], [4.193, 5.78, 9.475], [0.05, 7.503, 5.556], [3.875, 3.063, 5.221], [8.023, 6.126, 5.548], [9.93, 3.234, 8.174], [4.717, 8.614, 5.826], [3.348, 8.035, 2.914], [3.856, 5.64, 4.815], [0.881, 4.537, 5.69]], "B": [[6.366, 4.545, 9.192], [4.574, 9.642, 0.832], [0.911, 2.259, 10.47]], "La": [[8.004, 9.351, 4.625], [1.359, 1.734, 3.391], [10.108, 4.749, 0.31], [1.839, 7.957, 0.007], [6.932, 1.491, 9.956], [6.918, 7.746, 7.942]], "N": [[0.852, 3.037, 9.258], [3.826, 6.259, 3.116], [9.203, 7.074, 6.595], [4.353, 5.432, 0.628], [3.547, 1.555, 4.297], [1.224, 5.513, 7.313]], "O": [[7.465, 10.337, 7.011], [4.778, 10.502, 5.855], [9.346, 4.853, 8.701], [0.102, 0.011, 2.56], [3.802, 3.26, 1.989], [3.55, 4.344, 8.627], [3.198, 7.068, 8.803], [1.963, 1.753, 0.604], [10.167, 10.09, 7.725], [2.577, 4.307, 5.047], [4.388, 8.294, 1.466], [6.036, 3.618, 8.17], [1.47, 5.591, 10.193], [6.224, 4.874, 2.412], [5.203, 0.907, 8.31], [4.091, 0.199, 1.825], [10.296, 8.738, 4.428], [3.679, 9.752, 10.253], [6.863, 4.021, 10.341], [8.102, 9.083, 9.749], [1.35, 8.208, 6.61], [10.327, 6.922, 2.091], [8.743, 8.784, 2.176], [8.183, 0.452, 1.2], [3.72, 6.975, 5.968], [6.507, 2.278, 6.051], [8.006, 6.902, 4.002], [6.982, 7.286, 1.337], [6.228, 2.267, 1.505], [6.391, 0.167, 3.501], [10.409, 7.513, 9.171], [8.198, 2.519, 3.346], [9.224, 1.144, 5.441], [10.256, 2.112, 0.56], [3.607, 2.358, 6.855], [5.941, 9.881, 0.485], [2.668, 10.43, 7.652], [0.025, 3.636, 4.122], [10.203, 3.451, 6.462], [5.931, 5.844, 9.095], [1.455, 0.452, 5.555], [0.086, 9.838, 10.538], [1.353, 4.649, 2.111], [4.029, 9.064, 4.142], [4.564, 2.409, 10.19], [8.951, 5.039, 2.417], [0.531, 6.042, 4.693], [6.834, 5.679, 6.725], [6.384, 8.145, 5.646], [5.054, 4.371, 5.232], [4.87, 8.759, 7.688], [7.981, 4.329, 5.007], [8.783, 1.915, 8.338], [1.78, 8.478, 2.331]]}}, "structure_relaxed_by_dft": {"cubic_cell_side_angstrom": 10.588, "positions_angstrom": {"Al": [[1.141, 9.953, 6.853], [4.385, 2.741, 8.426], [7.487, 9.079, 0.862], [3.151, 0.782, 6.036], [9.778, 9.144, 9.227], [6.451, 4.008, 6.301], [0.098, 5.323, 3.151], [0.05, 8.773, 2.714], [8.498, 6.964, 2.341], [7.614, 4.211, 3.212], [1.815, 4.543, 8.799], [4.102, 10.03, 8.584], [4.604, 0.163, 3.664], [9.167, 2.846, 4.971], [5.439, 3.84, 1.094], [5.363, 6.502, 1.787], [10.149, 6.252, 7.945], [9.963, 0.437, 1.047], [3.091, 4.91, 1.923], [8.949, 0.687, 7.101], [3.691, 1.761, 0.983], [6.054, 0.765, 6.709], [2.451, 6.925, 7.217], [7.247, 1.321, 2.499], [4.187, 5.783, 9.479], [0.041, 7.504, 5.563], [3.867, 3.064, 5.217], [7.996, 6.149, 5.55], [9.916, 3.236, 8.174], [4.725, 8.605, 5.828], [3.349, 8.028, 2.922], [3.847, 5.638, 4.814], [0.867, 4.541, 5.69]], "B": [[6.368, 4.533, 9.18], [4.572, 9.635, 0.834], [0.93, 2.251, 10.444]], "La": [[8.011, 9.366, 4.631], [1.367, 1.762, 3.385], [10.108, 4.706, 0.33], [1.833, 7.949, 0.028], [6.913, 1.475, 9.943], [6.911, 7.732, 7.955]], "N": [[0.853, 3.03, 9.24], [3.824, 6.255, 3.112], [9.192, 7.073, 6.605], [4.354, 5.427, 0.633], [3.552, 1.554, 4.293], [1.214, 5.516, 7.315]], "O": [[7.46, 10.337, 7.031], [4.784, 10.501, 5.842], [9.335, 4.854, 8.712], [0.103, 0.024, 2.56], [3.798, 3.253, 1.974], [3.547, 4.344, 8.633], [3.189, 7.071, 8.809], [1.981, 1.736, 0.572], [10.168, 10.087, 7.715], [2.565, 4.301, 5.057], [4.385, 8.287, 1.473], [6.03, 3.606, 8.158], [1.465, 5.582, 10.196], [6.227, 4.871, 2.405], [5.194, 0.894, 8.301], [4.1, 0.193, 1.828], [10.298, 8.747, 4.439], [3.676, 9.739, 10.251], [6.858, 4.005, 10.334], [8.113, 9.084, 9.746], [1.351, 8.208, 6.601], [10.337, 6.938, 2.104], [8.747, 8.798, 2.176], [8.183, 0.46, 1.196], [3.718, 6.975, 5.968], [6.525, 2.272, 6.044], [8.013, 6.909, 3.999], [6.983, 7.292, 1.34], [6.217, 2.262, 1.503], [6.398, 0.165, 3.495], [10.428, 7.524, 9.161], [8.198, 2.526, 3.342], [9.209, 1.14, 5.447], [10.275, 2.123, 0.569], [3.613, 2.353, 6.85], [5.943, 9.873, 0.477], [2.665, 10.422, 7.641], [0.012, 3.645, 4.125], [10.189, 3.452, 6.463], [5.927, 5.834, 9.096], [1.461, 0.463, 5.543], [0.09, 9.848, 10.537], [1.355, 4.641, 2.122], [4.041, 9.057, 4.143], [4.568, 2.406, 10.181], [8.952, 5.052, 2.42], [0.526, 6.05, 4.698], [6.832, 5.669, 6.738], [6.399, 8.13, 5.645], [5.047, 4.37, 5.23], [4.869, 8.755, 7.679], [7.971, 4.341, 5.004], [8.785, 1.907, 8.357], [1.783, 8.485, 2.343]]}}, "notes_on_the_results": {"known_limit": "Over the 6 cells of amorphous Al₇₉La₁₄B₇ oxynitride with 10% N, 2 of the 18 B atoms have only two neighbours. The learned potential's fast quench often leaves such atoms, so boron's coordination here, and the properties that depend on it, needn't be a real glass's."}, "run_times": ["melt and quench on the learned potential PET-MAD-S 1.6, 6 runs (102 atoms): 3,158 to 4,599 s each on 4 vCPUs (AMD EPYC, Intel Xeon).", "r²SCAN+rVV10 relaxation in VASP, 6 runs (102 atoms): 250 to 447 s each on 16 vCPUs (AMD EPYC, Intel Xeon).", "r²SCAN response to a field in VASP, 4 runs (102 atoms): 740 to 1,216 s each on 16 vCPUs (Intel Xeon).", "r²SCAN+rVV10 force constants in VASP, 4 runs (102 atoms): 528 to 970 s each on 16 vCPUs (AMD EPYC, Intel Xeon).", "r²SCAN+rVV10 elastic constants in VASP, 6 runs (102 atoms): 748 to 1,933 s each on 16 vCPUs (AMD EPYC, Intel Xeon).", "HSE06 levels in VASP, 4 runs (102 atoms): 116 to 225 s each on 16 vCPUs (AMD EPYC, Intel Xeon).", "r²SCAN optical spectrum in VASP, 4 runs (102 atoms): 489 to 826 s each on 16 vCPUs (AMD EPYC, Intel Xeon)."]}